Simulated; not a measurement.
{"formula": "Ca4ScHf3As8", "space_group": "R-3m", "property": "Bader charges", "method": {"name": "r²SCAN, with Bader's analysis of the density", "program": "our DFT code", "known_error": "In our tests on over 100 crystals, our DFT code's and VASP's mean charges of an element differed by 0.01 e in the median, and by about 0.3 e at most, in perchlorates, where our DFT code's match a calculation with all the electrons."}, "notes": ["A Bader charge is not an oxidation state: in a salt it's usually smaller, and in an alloy it also counts how the atoms share the space.", "Our own script averages the atoms' charges, and gives any maximum of the density on a bond between two like atoms of a non-metal or metalloid to those atoms.", "Electrons between the atoms, as in an electride, count as an atom's unless the density has a maximum there.", "The values leave out spin–orbit coupling."], "structure": {"cell": {"a": 7.902, "c": 20.319}, "sites": [["Ca", "3a", 0, 0, 0], ["Ca", "9e", 0.5, 0, 0], ["Sc", "3b", 0, 0, 0.5], ["Hf", "9d", 0.5, 0, 0.5], ["As", "6c", 0, 0, 0.2411], ["As", "18h", 0.1652, 0.8348, 0.0923]], "relaxed_in": "r²SCAN", "starting_structure": "a calculated one from the Alexandria database"}, "values": {"mean_charges_e": {"Ca": 1.42, "Sc": 1.68, "Hf": 1.89, "As": -1.63}, "mean_basin_volumes_Å3": {"Ca": 13.7, "Sc": 11.2, "Hf": 14.3, "As": 32.2}}, "ground_state": {"method": "r²SCAN", "program": "our DFT code", "energy_above_hull_meV_per_atom": 10, "magnetic_order": "none"}, "run_times": {"this_property": ["Our DFT code, r²SCAN single point with Bader charges (16 atoms, 700 k-points): 42 s on 16 vCPUs (Intel Xeon)."]}}